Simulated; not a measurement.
{"formula": "TlBa2Nb3O10", "space_group": "P4/mmm", "property": "band gap", "method": {"name": "HSE06, without phonons or spin–orbit coupling, but for the values that name the coupling", "program": "dft", "known_error": "In our tests on 25 oxides of early transition metals to which it gave 2 to 4 eV, HSE06 missed the measured gap, mostly an edge of absorption, by 0.4 eV on average, and was usually too wide."}, "notes": ["The change that spin–orbit coupling makes to the gap is from HSE06 made self-consistent with it."], "values": {"band_gap_eV": 2.82, "gap_type": "indirect", "valence_top_at": "M", "conduction_bottom_at": "Z", "least_direct_gap_eV": 3.23, "least_direct_gap_at": "Z", "band_gap_with_spin_orbit_eV": 2.82, "least_direct_gap_with_spin_orbit_eV": 3.17}, "structure": {"cell": {"a": 3.959, "c": 15.612}, "sites": [["Tl", "1a", 0, 0, 0], ["Ba", "2g", 0, 0, 0.3543], ["Nb", "1d", 0.5, 0.5, 0.5], ["Nb", "2h", 0.5, 0.5, 0.2045], ["O", "2e", 0, 0.5, 0.5], ["O", "2h", 0.5, 0.5, 0.092], ["O", "2h", 0.5, 0.5, 0.3739], ["O", "4i", 0, 0.5, 0.2303]], "relaxed_in": "r²SCAN", "starting_structure": "a calculated one, made by putting other elements into a structure from the Materials Project or the Crystallography Open Database and relaxing it with the learned potential PET-OMat"}, "ground_state": {"method": "r²SCAN", "program": "dft", "energy_above_hull_meV_per_atom": 17, "band_gap_eV": 1.93, "band_gap_with_spin_orbit_eV": 1.93, "magnetic_order": "none"}, "run_times": {"this_property": ["HSE06 single point with band energies, 2 runs (16 atoms): 13 s (18 k-points, bands at 2 k-points) and 18 s (36 k-points, bands at 4 k-points) on 16 vCPUs (AMD EPYC).", "HSE06+SOC single point with band energies (16 atoms, 18 k-points, bands at 2 k-points): 43 s on 16 vCPUs (AMD EPYC).", "Together these used 20 vCPU-minutes."]}}